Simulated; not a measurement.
{"formula": "Tm5Pt3", "space_group": "P6_3/mcm", "property": "electric field gradients and quadrupole couplings", "method": {"name": "r²SCAN", "program": "our DFT code", "known_error": "These runs use's own PAW data, which differ from the ground state's."}, "notes": ["The gradients are for atoms at rest. Vzz is the tensor's principal value of largest size. A site's number counts its element's sites in the structure's order.", "Spin–orbit coupling is left out, which can move the gradients at and beside Pt. In our tests it moved some heavy elements' by next to nothing, and Bi's in Bi₂Se₃ by over half.", "We haven't compared a gradient at Pt with measurement, so the known error doesn't cover it.", "In our tests on five metals of lanthanides with 4f in the core, each relaxed in both codes, our DFT code's and VASP's gradients at atoms other than the lanthanide and Pt differed by up to a quarter, and small ones and their asymmetries by more.", "The remaining notes are on the crystal's structure and ground state.", "A real form can lie above another if it is made at high pressure or temperature. DFT can also misrank two forms, as r²SCAN puts rutile above anatase, and hcp Co above bcc.", "Tm is calculated as trivalent, with its 4f electrons held in the core, so their moment and levels are left out. Its PAW file is pslibrary's, regenerated with an added f projector that was set by agreement with VASP.", "The ground state's values with spin–orbit coupling are our DFT code's without it, plus the changes that VASP finds in r²SCAN, since our DFT code can't add it with our PAW files that hold 4f electrons in the core."], "caution": "Some of these results are doubtful; see the notes after them.", "values": {"sites": {"Tm1": {"Vzz_1e21_V_per_m2": null}, "Tm2": {"Vzz_1e21_V_per_m2": null}, "Pt": {"Vzz_1e21_V_per_m2": 7.23, "asymmetry": 0.76, "Vzz_axis": "at right angles to c (towards a neighbouring Tm)"}}}, "structure": {"cell": {"a": 8.3, "c": 6.011}, "sites": [["Tm", "4d", "1/3", "2/3", 0], ["Tm", "6g", 0.2465, 0, 0.25], ["Pt", "6g", 0.6049, 0, 0.25]], "relaxed_in": "r²SCAN", "starting_structure": "a calculated one from the Materials Project"}, "ground_state": {"method": "r²SCAN", "program": "our DFT code", "energy_above_hull_meV_per_atom": null, "magnetic_order_without_4f_moments": "none"}, "notes_on_the_results": {"notes": ["In 10²¹ V/m², Vzz comes out as +16.4 (asymmetry 0.00) at Tm1 and −10.4 (asymmetry 0.18) at Tm2. That isn't given as a value, since the 4f electrons are frozen as a round shell, which leaves out their own gradient.", "By Löwdin's projections in our DFT code, Pt's d orbitals hold 8.99 electrons, and dxy + dx²−y² − (dxz + dyz)/2 − dz² is +0.01, with z along the axis of Vzz. These counts move charge from anions to cations, so they compare only between sites with like neighbours, and to about 0.03 electron. A positive imbalance makes Vzz more positive, but uneven p orbitals, which aren't counted, often outweigh it.", "The gradient at Pt is what is left of large parts that cancel.", "The remaining notes are on the crystal's structure and ground state.", "The crystal lies 32 meV per atom above another structure of this formula, one from Alexandria in space group P4/ncc.", "We don't give the energy above the hull, which is in doubt."]}, "run_times": {"this_property": ["Our DFT code, r²SCAN single point with electric field gradients (16 atoms, 704 k-points): 2.5 min on 4 vCPUs (Intel Xeon).", "Our DFT code, r²SCAN single point with electric field gradients on a coarser k-mesh as a check (16 atoms, 288 k-points): 85 s on 4 vCPUs (Intel Xeon).", "Our DFT code, r²SCAN single point (16 atoms, 288 k-points): 48 s on 4 vCPUs (AMD EPYC).", "Together these used 19 vCPU-minutes."]}}